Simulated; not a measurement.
{"formula": "WO3", "space_group": "P2_1/c", "property": "a dopant's or impurity's charge states, levels and formation energy", "of": {"defect": "Pb on W's site"}, "series": ["Guests on W's site in WO3 (P2_1/c)", "Pb on W's site in different crystals"], "results": {"r²SCAN": {"method": {"name": "r²SCAN supercell at one k-point, searched from several starting structures in PBEsol, corrected for its size, and set against HSE06's band edges", "program": "VASP 6.6.1 for the supercells and the alignment of the band edges, and our DFT code for the host's permittivities, gap in HSE06 and competing phases, with our own scripts for the search, the relaxations and the size correction", "known_error": "As it's run here, against 16 measured levels of s and p elements on a site (12 in Si or Ge), this method was 0.09 eV off on average, or 7% of the gap (34% at worst), where guessing mid-gap is 31% off. That passed our mark. It gave no value for 2 more. The tests of the method as it's run here weren't blind: the calculation, and our rules for which values count, were refined after results on those cases had been seen, though nothing was fitted to them. Formation energies were checked only for 8 interstitial 3d metals in Si, and were 0.43 eV (16%) from measured ones on average, and mostly too low.", "formation_energies": "They are VASP's, and aren't shifted to our DFT code's, since no repeat in that code gave one. Only one of the host's elements is set by our DFT code's formation energy of the host. VASP's PAW files here are lighter, and on 247 binary compounds such files' formation energies differed from our DFT code's by 2% on average, but by up to 0.6 eV an ion in oxides."}, "values": {"stable_charges": null, "transition_levels": null, "formation_energy_with_fermi_level_at_valence_band_top_eV": null, "formation_energy_with_fermi_level_in_mid_gap_eV": null}}, "HSE06": {"method": {"name": "HSE06 supercell at one k-point, with the atoms relaxed from where r²SCAN left them after a search in PBEsol, and corrected for its size", "program": "Our DFT code, after the semilocal runs in VASP 6.6.1, with our own scripts for the search, the relaxations and the size correction", "known_error": "As it's run here, against 18 measured levels of s and p elements on a site (13 in Si or Ge), this method was 0.08 eV off on average, or 9% of the gap (36% at worst), and mostly too high, where guessing mid-gap is 32% off. That passed our mark. The tests of the method as it's run here weren't blind: the calculation, and our rules for which values count, were refined after results on those cases had been seen, though nothing was fitted to them."}, "values": {"stable_charges": null, "transition_levels": null}}, "DD-RSH-CAM": {"method": {"name": "DD-RSH-CAM supercell at one k-point, with the atoms relaxed from where r²SCAN left them after a search in PBEsol, and corrected for its size", "program": "Our DFT code, after the semilocal runs in VASP 6.6.1, with our own scripts for the search, the relaxations and the size correction", "known_error": "As it's run here, against 16 measured levels of s and p elements on a site (13 in Si or Ge), this method was 0.10 eV off on average, or 10% of the gap (42% at worst), and mostly too high, where guessing mid-gap is 31% off. That passed our mark. It gave no value for 2 more. The tests of the method as it's run here weren't blind: the calculation, and our rules for which values count, were refined after results on those cases had been seen, though nothing was fitted to them."}, "values": {"stable_charges": null, "transition_levels": null}}}, "explaining_quantities": {"about": "These are for the first supercell, and the charges that came out stable, except those whose energy is only an estimate. Each functional relaxes from the last one's structure, and stops once it's predicted to gain under 8 meV more (16 in r²SCAN, after its first step), so distances may be a few hundredths of an Å off its own minimum, or still the last one's. One k-point can split bonds that should be equal, by as much as 6% for a soft centre in a narrow gap, and so a splitting of that size doesn't show a real distortion. A guest's move off its site may be false too. Orbitals are Kohn–Sham ones at the supercell's one k-point, which misses the band edges, and count from that functional's own valence-band top with no correction for the cell's charge, so they aren't transition levels. The nearest atoms needn't all be bonded.", "host_band_edges_on_r²SCAN's_structure_with_the_mean_potentials_aligned": {"r²SCAN": {"valence_band_top_eV": 0.0, "conduction_band_bottom_eV": 2.1}, "HSE06": {"valence_band_top_eV": -0.67, "conduction_band_bottom_eV": 2.43}}, "r²SCAN": {"moments_and_shares": "within VASP's atomic spheres", "nearest_atoms_of_the_replaced_atom_Å": {"O": [1.76, 1.81, 1.82, 1.99, 2.02, 2.18]}, "by_charge": {"+2": {"is_settled": false, "nearest_atoms_Å": {"O": [2.02, 2.07, 2.1, 2.11, 2.23, 2.83]}, "guest_off_its_site_Å": 0.41, "largest_move_of_a_host_atom_Å": 1.96, "the_cell's_moment_μB": 0, "highest_filled_orbital": {"eV": -0.01, "percent_on_the_guest": 0}, "lowest_empty_orbital": {"eV": 2.23, "percent_on_the_guest": 27}}, "-2": {"is_settled": false, "nearest_atoms_Å": {"O": [2.07, 2.08, 2.08, 2.11, 2.12, 2.28]}, "guest_off_its_site_Å": 0.06, "largest_move_of_a_host_atom_Å": 0.35, "the_cell's_moment_μB": 0, "highest_filled_orbital": {"eV": -0.12, "percent_on_the_guest": 0}, "lowest_empty_orbital": {"eV": 2.41, "percent_on_the_guest": 0}}}}, "HSE06": {"moments_and_shares": "Hirshfeld's and Voronoi's, in our DFT code", "nearest_atoms_of_the_replaced_atom_Å": {"O": [1.74, 1.8, 1.81, 1.98, 2.01, 2.18]}, "by_charge": {"+2": {"is_settled": false, "nearest_atoms_Å": {"O": [2.0, 2.05, 2.08, 2.08, 2.21, 2.84]}, "guest_off_its_site_Å": 0.42, "largest_move_of_a_host_atom_Å": 1.95, "the_cell's_moment_μB": 0, "highest_filled_orbital": {"eV": -0.05, "percent_on_the_guest": 1}, "lowest_empty_orbital": {"eV": 3.41, "percent_on_the_guest": 15}}, "-2": {"is_settled": false, "nearest_atoms_Å": {"O": [2.04, 2.06, 2.06, 2.1, 2.1, 2.26]}, "guest_off_its_site_Å": 0.08, "largest_move_of_a_host_atom_Å": 0.33, "the_cell's_moment_μB": 0, "highest_filled_orbital": {"eV": -0.16, "percent_on_the_guest": 0}, "lowest_empty_orbital": {"eV": 3.45, "percent_on_the_guest": 0}}, "-3": {"is_settled": false, "nearest_atoms_Å": {"O": [2.03, 2.07, 2.08, 2.1, 2.1, 2.23]}, "guest_off_its_site_Å": 0.11, "largest_move_of_a_host_atom_Å": 0.32, "the_cell's_moment_μB": 1, "moment_on_the_guest_μB": 0.0, "highest_filled_orbital": {"eV": 2.41, "percent_on_the_guest": 0}, "lowest_empty_orbital": {"eV": 3.14, "percent_on_the_guest": 0}}}}, "DD-RSH-CAM": {"moments_and_shares": "Hirshfeld's and Voronoi's, in our DFT code", "nearest_atoms_of_the_replaced_atom_Å": {"O": [1.73, 1.79, 1.8, 1.97, 1.99]}, "by_charge": {"+2": {"is_settled": false, "nearest_atoms_Å": {"O": [1.98, 2.02, 2.05, 2.06, 2.2]}, "guest_off_its_site_Å": 0.42, "the_cell's_moment_μB": 0, "highest_filled_orbital": {"eV": -0.13, "percent_on_the_guest": 1}, "lowest_empty_orbital": {"eV": 4.15, "percent_on_the_guest": 1}}, "-1": {"is_settled": false, "nearest_atoms_Å": {"O": [2.04, 2.04, 2.07, 2.08, 2.13, 2.14]}, "guest_off_its_site_Å": 0.21, "largest_move_of_a_host_atom_Å": 0.42, "the_cell's_moment_μB": 1, "moment_on_the_guest_μB": 0.02, "highest_filled_orbital": {"eV": -0.12, "percent_on_the_guest": 0}, "lowest_empty_orbital": {"eV": 4.11, "percent_on_the_guest": 1}}, "-2": {"is_settled": false, "nearest_atoms_Å": {"O": [2.03, 2.04, 2.04, 2.07, 2.08, 2.25]}, "guest_off_its_site_Å": 0.08, "largest_move_of_a_host_atom_Å": 0.33, "the_cell's_moment_μB": 0, "highest_filled_orbital": {"eV": -0.21, "percent_on_the_guest": 0}, "lowest_empty_orbital": {"eV": 4.18, "percent_on_the_guest": 0}}, "-3": {"is_settled": false, "nearest_atoms_Å": {"O": [2.01, 2.05, 2.06, 2.07, 2.08, 2.21]}, "guest_off_its_site_Å": 0.12, "largest_move_of_a_host_atom_Å": 0.34, "the_cell's_moment_μB": 1, "moment_on_the_guest_μB": 0.0, "highest_filled_orbital": {"eV": 2.55, "percent_on_the_guest": 0}, "lowest_empty_orbital": {"eV": 3.83, "percent_on_the_guest": 0}}}}}, "structure": {"host": {"relaxed_in": "r²SCAN", "relaxed_by": "our DFT code", "cell": {"a": 5.285, "b": 5.195, "c": 7.74, "beta": 91.36}, "sites": [["W", "4e", 0.2458, 0.2352, 0.2141], ["O", "4e", 0.0393, 0.5369, 0.2825], ["O", "4e", 0.2482, 0.1853, 0.494], ["O", "4e", 0.469, 0.5314, 0.7175]], "starting_structure": "a calculated one from the Materials Project"}, "defect_in_r²SCAN": {"supercell_vectors_Å": [[0.0, -10.39, 0.0], [10.571, 0.0, 0.012], [5.093, -5.195, 7.743]], "the_16_nearest_atoms_from_the_guest_by_charge_Å": {"+2, not settled": [["O", -1.7, -0.95, -0.53], ["O", 1.68, 1.19, 0.21], ["O", -1.02, 1.8, 0.4], ["O", 0.15, -0.68, 1.99], ["O", 1.31, -1.46, -1.06], ["O", 1.83, -0.53, -2.08], ["W", -2.54, -2.55, 0.16], ["W", 0.17, 0.03, 3.62], ["O", -1.03, -3.54, 0.08], ["W", -2.57, 2.67, 0.21], ["O", -2.25, 2.27, -2.02], ["O", 2.57, -2.14, 1.8], ["O", -1.45, 1.09, 3.35], ["W", 2.78, 2.65, 0.17], ["W", 2.84, -2.6, 0.12], ["O", -3.68, 1.24, 0.05]], "-2, not settled": [["O", 0.07, 0.56, -1.99], ["O", -1.78, -1.07, -0.16], ["O", 1.16, -1.72, -0.2], ["O", -1.09, 1.7, 0.61], ["O", 1.7, 1.11, 0.62], ["O", -0.04, -0.47, 2.24], ["W", -2.53, -2.62, 0.5], ["W", 2.58, -2.65, 0.51], ["W", -2.68, 2.57, 0.52], ["O", -1.01, -1.46, -3.32], ["O", -2.52, 2.26, -1.67], ["W", 2.75, 2.56, 0.53], ["O", -1.02, -3.65, 0.46], ["O", 1.13, 3.66, 0.01], ["W", 0.1, 0.2, -3.83], ["O", 3.71, -1.03, 0.01]]}}}, "notes": {"on all the methods": ["Charges from +2 to −4 were calculated, in a supercell of 64 atoms whose images lie 10.4 Å apart. There, at one mean-value k-point, away from Γ, VASP relaxed 74 defect structures with PBEsol, and then, with r²SCAN, the best at each charge that the defect held. A relaxation stops, often at its first step in the second functional, once it is predicted to gain under 4 meV more in the first or 8 meV in the second (16 after its first step), and that gain is counted. One that runs out of steps may have up to 50 meV left. The size correction (after Kumagai and Oba) uses a static permittivity of 10 to 61 by axis.", "This Pb has no valence electron left to give once the defect's charge is −2, so at +2 the further holes are on the host's atoms.", "Only the nearest neighbours are listed, so longer bonds may be left out.", "Every value leaves out spin–orbit coupling, which in r²SCAN narrows the host's gap by 0.05 eV (2%).", "The host was relaxed with its symmetry kept. On a coarser k-mesh that both codes took, VASP's gap with the supercell's PAW files differs from our DFT code's in HSE06 by −0.182 eV (−5.9%), and in DD-RSH-CAM by −0.275 eV (−7.0%). The conduction-band bottom is set by our DFT code's gap, so depths below it from VASP's cells would change by as much against VASP's own.", "DD-RSH-CAM's share of exact exchange comes from the electronic permittivity in r²SCAN, and wasn't made self-consistent. Fitted to the screening in the random-phase approximation on r²SCAN's bands, its inverse range is 1.33 Å⁻¹.", "The search can miss a lower structure. In the quickest 59 settled defects of a random sample, twelve further random starting structures at each charge that they held lowered the least energy at some Fermi level by over 0.1 eV in 8, in r²SCAN's first supercell, and by up to 1.3 eV (26% of that gap). This record's search had no such random structures.", "To scale any error here, 0.1 eV is 3.2% of this crystal's gap in HSE06. The tests and other runs of ours that the methods' notes cite mostly used earlier builds of the programs."], "on r²SCAN": ["The band edges are HSE06's, by our DFT code, 3.1 eV apart, with the top placed by VASP. Aligned by the mean electrostatic potential, HSE06's valence-band top lies 0.67 eV below r²SCAN's, and its conduction-band bottom 0.33 eV above r²SCAN's, whose gap is 2.10 eV with the supercell's settings. Unless it is said below, a deep level stays put while those edges move, so its depth changes by that edge's shift.", "The defect's levels aren't settled, since at a charge of −1 a rearrangement reached the far half of the cell. Started from the same rearrangement, the perfect supercell gains nothing that matters in PBEsol, so the rearrangement is the defect's own, and reaches too far for this cell.", "The study goes on without counting those runs of the defect, so none of the numbers below is settled. As the Fermi level rises through the gap, the defect's charge goes from +2 to −2. (+2/−2) lies 1.22 eV above the valence-band top and 1.88 eV below the conduction-band bottom. It takes more than one electron at once (negative U), and there the charge +1 lies 0.23 eV higher, 0 lies 0.69 eV higher and −1 lies 0.14 eV higher with its hole self-trapped (and its self-interaction taken out).", "At a charge of −2, it has 6 O at 2.07 to 2.28 Å, where W had 6 O at 1.75 to 2.18 Å. At a charge of +2, it has 5 O at 2.02 to 2.23 Å, where W had 6 O at 1.75 to 2.18 Å (of which 1 O is now 2.83 Å away), and lies 0.4 Å off the site, and one O atom has moved 2.0 Å off its site, and two O have formed a bond of 1.44 Å.", "Formation energy, not settled: 4.56 eV with the Fermi level in mid-gap (2.78 eV at the valence-band top and 1.45 eV at the conduction-band bottom), under the conditions of growth that favour the defect most, with chemical potentials, counted from the elements at 0 K, of −2.15 eV for Pb and −5.96 eV for W, in equilibrium with O₂ gas at 1000 K and 1 bar and solid PbWO₄ from the Materials Project.", "Its luminescence isn't settled, since its levels aren't, so these numbers are only for information. Of that relaxation, 0.19 eV is the correction for the cell's size, mostly for the ions' polarisation beyond it. The motion and its forces are only those within the cell. An atom moves by 1.5 Å or more, even to the nearest copy of the final structure. By the forces that set off that motion, the phonons' mean energy is 34 meV, and so the Huang–Rhys factor is 49. That makes the band 0.55 eV wide at half its height in the cold, and 0.73 eV at 300 K. The two states' parabolas cross 0.00 eV up, which is the classical barrier to capture without light. Any error in HSE06's gap passes into these energies. That isn't among the levels above, since the state at a charge of +1 misses being stable by 0.23 eV where it comes nearest. In that state, with one unpaired electron and 90% of the atoms' spin on two O, it has 6 O at 2.05 to 2.49 Å, where W had 6 O at 1.75 to 2.18 Å, and lies 0.6 Å off the site, and one O atom has moved 1.5 Å off its site, and two O have formed a bond of 1.35 Å.", "Spin–orbit coupling is left out, and could move a level in the 6p shell of Pb by half an eV or more, though hardly one in its 6s shell.", "These further numbers aren't settled. A state at a charge of −1 isn't counted, since a rearrangement reached the far half of the cell. If it is counted, then by r²SCAN's own states, at +2, +1, 0, −1, −2 and −3, without the trapped one, the uncounted state at a charge of −1 misses being stable by 1.12 eV.", "The chemical potentials rest on energies at 0 K in r²SCAN, by our DFT code, of the elements, the host and any competing phases, each relaxed within its symmetry and searched for lower magnetic states in small cells. Those phases were picked from lists of known and predicted crystals by earlier calculations and learned potentials' estimates, so one may have been missed. Unmeasured cells that seem to be only the host with a little of the guest weren't counted."], "on HSE06": ["The defect's levels aren't settled, since at a charge of −1 a rearrangement reached the far half of the cell. Started from the same rearrangement, the perfect supercell gains nothing that matters in PBEsol, so the rearrangement is the defect's own, and reaches too far for this cell. The study goes on without counting those runs of the defect, so none of the numbers below is settled.", "Our DFT code then relaxed the perfect cell and seven of the defect's structures in HSE06, on the same lattice. The perfect cell's atoms moved by up to 0.07 Å, which gained 0.30 eV, and the defect's structures were given the same moves beforehand. The valence-band top and the gap of 3.17 eV are HSE06's by our DFT code for the crystal's own cell, whose atoms were relaxed likewise, but on a k-mesh and with its symmetry kept. That widened the gap by 0.06 eV.", "At each structure's end our DFT code searched for a lower electronic state, with the net spin free. The atoms were held in that search, so it can miss a state that is lower only once they have moved. For the states that count it found none more than 0.03 eV lower.", "It takes more than one electron at once (negative U), and there the charge +1 lies 0.19 eV higher, 0 lies 0.70 eV higher and −1 lies 0.22 eV higher. (−2/−3) lies 2.87 eV above the valence-band top and 0.30 eV below the conduction-band bottom.", "Counting from the valence-band top, the study from r²SCAN's energies, in HSE06's gap of 3.10 eV on r²SCAN's structure, has (+2/−2) at 1.22 eV.", "At a charge of −2, it has 6 O at 2.04 to 2.26 Å, where W had 6 O at 1.74 to 2.18 Å. At a charge of −3, with one unpaired electron and 85% of the atoms' spin on eight W, it has 6 O at 2.03 to 2.23 Å, where W had 6 O at 1.74 to 2.18 Å. At a charge of +2, it has 5 O at 2.00 to 2.21 Å, where W had 6 O at 1.74 to 2.18 Å (of which 1 O is now 2.84 Å away), and lies 0.4 Å off the site, and one O atom has moved 1.9 Å off its site, and two O have formed a bond of 1.42 Å.", "The defect's own relaxation in HSE06 gained 0.18 eV at +2, 0.11 eV at +1, 0.25 eV at 0, 0.08 eV at −1, 0.03 eV at −2 and 0.06 eV at −3.", "Its luminescence isn't settled, since its levels aren't, so these numbers are only for information. Of that relaxation, 0.17 eV is the correction for the cell's size, mostly for the ions' polarisation beyond it. The motion and its forces are only those within the cell. An atom moves by 1.5 Å or more, even to the nearest copy of the final structure. By the forces that set off that motion, the phonons' mean energy is 25 meV, and so the Huang–Rhys factor is 74. The two states' parabolas cross 0.00 eV up, which is the classical barrier to capture without light. Any error in HSE06's gap passes into these energies. That isn't among the levels above, since the state at a charge of +1 misses being stable by 0.19 eV where it comes nearest. In that state, with one unpaired electron and 95% of the atoms' spin on two O, it has 5 O at 2.02 to 2.17 Å, where W had 6 O at 1.74 to 2.18 Å (of which 1 O is now 2.50 Å away), and lies 0.6 Å off the site, and one O atom has moved 1.6 Å off its site, and two O have formed a bond of 1.30 Å.", "Spin–orbit coupling is left out, and could move a level in the 6p shell of Pb by half an eV or more, though hardly one in its 6s shell. That near the conduction-band bottom, and at so high a charge, (−2/−3) may not lie in the gap at all, given the error of the correction for the cell's size.", "These further numbers aren't settled. Another state at a charge of −1 isn't counted, since a rearrangement reached the far half of the cell before the hybrid's own relaxation. If it is counted, then by HSE06's own states, at +2, +1, 0, −1, −2 and −3, the uncounted state at a charge of −1 misses being stable by 1.11 eV."], "on DD-RSH-CAM": ["The defect's levels aren't settled, since at a charge of −1 a rearrangement reached the far half of the cell. Started from the same rearrangement, the perfect supercell gains nothing that matters in PBEsol, so the rearrangement is the defect's own, and reaches too far for this cell. The study goes on without counting those runs of the defect, so none of the numbers below is settled.", "Our DFT code then relaxed the perfect cell and seven of the defect's structures in DD-RSH-CAM, on the same lattice. The perfect cell's atoms moved by up to 0.16 Å, which gained 1.24 eV, and the defect's structures were given the same moves beforehand. The valence-band top and the gap of 3.86 eV are DD-RSH-CAM's by our DFT code for the crystal's own cell, whose atoms were relaxed likewise, but on a k-mesh and with its symmetry kept. That narrowed the gap by 0.04 eV. DD-RSH-CAM's share of exact exchange falls from 100% at short range to 19% at long range, which is the inverse of the crystal's electronic permittivity, and is half way between at 0.4 Å. Where a band edge is made of d levels whose shell isn't full, DD-RSH-CAM's gap can be far too wide: by 1 to 3 eV in the monoxides from MnO to NiO (Liu et al., 2020, J. Phys.: Condens. Matter 32, 015502). In our tests it is 0.7 eV too wide in TiO₂, whose shell is empty, and in LiCoO₂, whose cobalt has no moment, it is 6.5 eV where HSE06 gives 4.2.", "At each structure's end our DFT code searched for a lower electronic state, with the net spin free. The atoms were held in that search, so it can miss a state that is lower only once they have moved. For the states that count it found none more than 0.03 eV lower.", "As the Fermi level rises through the gap, the defect's charge goes from +2 to −1, then −2, then −3. (+2/−1) lies 1.80 eV above the valence-band top and 2.06 eV below the conduction-band bottom.", "Counting from the valence-band top, the study from r²SCAN's energies, in HSE06's gap of 3.1 eV, has (+2/−2) at 1.22 eV. That puts (+2/−2) 1.88 eV below HSE06's conduction-band bottom.", "At a charge of −2, it has 6 O at 2.03 to 2.25 Å, where W had 6 O at 1.72 to 2.18 Å. At a charge of −1, with one unpaired electron and 89% of the atoms' spin on one O, it has 6 O at 2.04 to 2.14 Å, where W had 6 O at 1.72 to 2.18 Å. At a charge of −3, with one unpaired electron and 83% of the atoms' spin on eight W, it has 6 O at 2.01 to 2.21 Å, where W had 6 O at 1.72 to 2.18 Å. At a charge of +2, it has 5 O at 1.98 to 2.20 Å, where W had 6 O at 1.72 to 2.18 Å (of which 1 O is now 2.85 Å away), and lies 0.4 Å off the site, and one O atom has moved 1.9 Å off its site, and two O have formed a bond of 1.38 Å.", "The defect's own relaxation in DD-RSH-CAM gained 0.67 eV at +2, 0.30 eV at +1, 1.06 eV at 0, 0.16 eV at −1, 0.08 eV at −2 and 0.13 eV at −3.", "Its luminescence isn't settled, since with the atoms held the charge of +1 didn't stay on the defect, so these numbers are only for information. Of that relaxation, 0.11 eV is the correction for the cell's size, mostly for the ions' polarisation beyond it. The motion and its forces are only those within the cell. An atom moves by 1.5 Å or more, even to the nearest copy of the final structure. By the forces that set off that motion, the phonons' mean energy is 26 meV, and so the Huang–Rhys factor is 72. That makes the band 0.52 eV wide at half its height in the cold, and 0.76 eV at 300 K. The two states' parabolas cross 0.00 eV up, which is the classical barrier to capture without light. Any error in DD-RSH-CAM's gap passes into these energies. That isn't among the levels above, since the state at a charge of +1 misses being stable by 0.13 eV where it comes nearest. In that state, with one unpaired electron and 94% of the atoms' spin on two O, it has 5 O at 2.00 to 2.13 Å, where W had 6 O at 1.72 to 2.18 Å (of which 1 O is now 2.49 Å away), and lies 0.6 Å off the site, and one O atom has moved 1.6 Å off its site, and two O have formed a bond of 1.28 Å.", "Spin–orbit coupling is left out, and could move a level in the 6p shell of Pb by half an eV or more, though hardly one in its 6s shell.", "These further numbers aren't settled. Another state at a charge of −1 isn't counted, since a rearrangement reached the far half of the cell before the hybrid's own relaxation. If it is counted, then by DD-RSH-CAM's own states, at +2, +1, 0, −1, −2 and −3, the uncounted state at a charge of −1 misses being stable by 1.04 eV."]}, "run_times": ["HSE06 single point, with a search for lower states, in our DFT code, 2 runs (64 atoms): 390 to 483 s each on 8 vCPUs (AMD EPYC).", "HSE06 relaxation, with a search for lower states, in our DFT code, 8 runs (64 atoms): 168 to 1,229 s each on 8 vCPUs (AMD EPYC, Intel Xeon).", "HSE06 band edges of the host in our DFT code (16 atoms): 20 s on 16 vCPUs (AMD EPYC).", "HSE06 relaxation of the host's own cell in our DFT code (16 atoms): 77 s on 8 vCPUs (AMD EPYC).", "HSE06 band edges of the host in our DFT code (16 atoms): 58 s on 8 vCPUs (Intel Xeon).", "DD-RSH-CAM single point, with a search for lower states, in our DFT code, 2 runs (64 atoms): 540 to 987 s each on 8 vCPUs (AMD EPYC, Intel Xeon).", "DD-RSH-CAM relaxation, with a search for lower states, in our DFT code, 9 runs (64 atoms): 377 to 2,794 s each on 8 vCPUs (AMD EPYC, Intel Xeon).", "DD-RSH-CAM band edges of the host in our DFT code (16 atoms): 30 s on 16 vCPUs (AMD EPYC).", "DD-RSH-CAM relaxation of the host's own cell in our DFT code (16 atoms): 395 s on 8 vCPUs (Intel Xeon).", "DD-RSH-CAM band edges of the host in our DFT code (16 atoms): 154 s on 8 vCPUs (Intel Xeon)."]}